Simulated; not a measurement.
{"formula": "LaAlO3", "space_group": "R-3c", "property": "a dopant's or impurity's charge states, levels and formation energy", "of": {"defect": "C on La's site"}, "series": ["Guests on La's site in LaAlO3 (R-3c)", "C on La's site in different crystals"], "results": {"r²SCAN": {"method": {"name": "r²SCAN supercell at one k-point, searched from several starting structures in PBEsol, corrected for its size, and set against HSE06's band edges, with the energies of the states that are stable or nearly so from a larger supercell of 200 atoms", "program": "VASP 6.6.1 for the supercells and the alignment of the band edges, and our DFT code for the host's permittivities, gap in HSE06 and competing phases, with our own scripts for the search, the relaxations and the size correction", "known_error": "As it's run here, 16 levels of single donors were 0.12 eV from measured ones on average, or 39% of their mean depth. It gave no value for 4 more, which may be the harder ones. The tests of the method as it's run here weren't blind: the calculation, and our rules for which values count, were refined after results on those cases had been seen, though nothing was fitted to them. With earlier builds and no larger supercell, a blind test missed our pass mark on 20 donors, whose depths were 0.15 eV from measured ones on average (75% of the mean depth). Formation energies were checked only for 8 interstitial 3d metals in Si, and were 0.43 eV (16%) from measured ones on average, and mostly too low.", "formation_energies": "They are VASP's, all lowered by 0.33 eV, which is our DFT code's difference from it on single points at a charge of +1, each with its own elements. That is because VASP's PAW files here are lighter. At a charge of −2 the shifted energy still lies about 0.26 eV below our DFT code's. The codes' difference can change with the guest's valence and bonds, so at another charge most of that shift may not apply."}, "values": {"host_band_gap_in_HSE06_eV": 5.32, "stable_charges": [1, -1, -2, -3], "transition_levels": [{"charges": "+1/-1", "above_valence_band_eV": 3.01, "below_conduction_band_eV": 2.31}, {"charges": "-1/-2", "above_valence_band_eV": 4.23, "below_conduction_band_eV": 1.09}, {"charges": "-2/-3", "above_valence_band_eV": 5.22, "below_conduction_band_eV": 0.09}], "formation_energy_with_fermi_level_at_valence_band_top_eV": {"+1": 2.15, "0": 5.35, "-1": 8.17, "-2": 12.4, "-3": 17.62}, "formation_energy_with_fermi_level_in_mid_gap_eV": 4.81, "growth_for_these_energies": {"favours_the_defect": "most", "chemical_potentials_from_elements_at_0_K_eV": {"C": 0.0, "La": -6.12}, "in_equilibrium_with": ["elemental C", "solid La₂(CO₃)₃ from our own calculations", "solid Al₂O₃ from the Materials Project"]}, "unpaired_electrons": {"+1": 0, "-1": 0, "-2": 1, "-3": 0}, "capture_of_a_carrier": {"charge_before": -1, "captures": "hole", "zero_phonon_line_eV": 2.82, "relaxation_energy_eV": null, "mean_phonon_energy_meV": null, "huang_rhys_factor": null, "classical_barrier_to_nonradiative_capture_eV": null, "emission_peak_if_radiative_eV": null, "emission_width_at_300_K_eV": null}}, "bader_charges": {"method": "Bader's partition of r²SCAN's density in our DFT code, on VASP's structures and spins, in units of e. They are usually much smaller than formal charges.", "by_the_cell's_charge": {"+1": {"guest": 2.3, "atom_that_it_replaces": 2.15, "nearest_neighbours": [{"element": "O", "count": 3, "mean_charge": -1.37, "in_the_perfect_crystal": -1.58}]}, "−1": {"guest": 1.12, "atom_that_it_replaces": 2.15, "nearest_neighbours": [{"element": "O", "count": 2, "mean_charge": -1.44, "in_the_perfect_crystal": -1.58}]}, "−2": {"guest": 0.38, "atom_that_it_replaces": 2.15, "nearest_neighbours": [{"element": "O", "count": 2, "mean_charge": -1.41, "in_the_perfect_crystal": -1.58}]}, "−3": {"guest": -0.09, "atom_that_it_replaces": 2.15, "nearest_neighbours": [{"element": "O", "count": 2, "mean_charge": -1.41, "in_the_perfect_crystal": -1.58}]}}}, "second_code": {"method": "Our DFT code repeated the stable states in r²SCAN as single points on VASP's structures and spins, with its own PAW files and its own energies of the elements. It then searched each for a lower electronic state, with the spin free and the atoms held. The structures, the band edges, any change in a larger supercell and any hydrogen-like estimate are taken from the first calculation, so those aren't checked.", "levels_above_valence_band": {"(+1/−1)": {"VASP_eV": 3.01, "dft_eV": 3.11, "difference_as_percent_of_the_gap": 1.8}, "(−1/−2)": {"VASP_eV": 4.23, "dft_eV": 4.29, "difference_as_percent_of_the_gap": 1.3}, "(−2/−3)": {"VASP_eV": 5.22, "dft_eV": 5.22, "difference_as_percent_of_the_gap": 0.0}}, "formation_energy_from_the_elements_in_mid_gap": {"VASP_eV": 11.25, "dft_eV": 10.92, "difference_as_percent": -2.9}, "search_by_charge": {"+1": "It found no state more than 0.05 eV lower.", "−1": "It found no state more than 0.05 eV lower.", "−2": "It found no state more than 0.05 eV lower.", "−3": "It found no state more than 0.05 eV lower."}}, "g0w0": {"method": "Our DFT code ran G₀W₀ from r²SCAN, without spin–orbit coupling, on the host's own cell, with a k-mesh of 3×3×3, and on the defect's closed shells, with the supercell's 80 sites and one k-point. A closed shell's quasiparticle gives the level with the atoms held, and our own code corrects that for the cell's size, taking its charge as a point. VASP's energy of the relaxation that follows is added where an electron leaves, and subtracted where one arrives. A level that takes several electrons at once is the mean of its steps. These levels weren't converged in the cell's size or checked against measurements, and a d or f level can depend strongly on the functional from which G₀W₀ starts.", "host's_gap_eV": 5.89, "levels": {"(+1/−1)": {"r²SCAN's_level_as_percent_of_HSE06's_gap": 57, "G₀W₀'s_level_above_its_valence_band_eV": 3.23, "as_percent_of_its_gap": 55, "steps": [{"from_charge": 1, "to_charge": 0, "G₀W₀'s_level_with_the_atoms_held_eV": 5.79, "r²SCAN's_relaxation_energy_eV": 2.01, "change_in_a_larger_supercell_eV": -0.08}, {"from_charge": -1, "to_charge": 0, "G₀W₀'s_level_with_the_atoms_held_eV": 0.7, "r²SCAN's_relaxation_energy_eV": 2.29, "change_in_a_larger_supercell_eV": -0.23, "doubt": "With the atoms held in the first supercell, the carrier may be mixed with its band, so this relaxation energy isn't settled, and the level is less sure."}]}, "(−1/−2)": {"r²SCAN's_level_as_percent_of_HSE06's_gap": 79, "G₀W₀'s_level_above_its_valence_band_eV": 4.73, "as_percent_of_its_gap": 80, "steps": [{"from_charge": -1, "to_charge": -2, "G₀W₀'s_level_with_the_atoms_held_eV": 6.06, "r²SCAN's_relaxation_energy_eV": 1.33}]}, "(−2/−3)": {"r²SCAN's_level_as_percent_of_HSE06's_gap": 98, "G₀W₀'s_level_above_its_valence_band_eV": 5.68, "as_percent_of_its_gap": 96, "steps": [{"from_charge": -3, "to_charge": -2, "G₀W₀'s_level_with_the_atoms_held_eV": 4.55, "r²SCAN's_relaxation_energy_eV": 1.12, "change_in_a_larger_supercell_eV": 0.01}]}}}}, "HSE06": {"method": {"name": "HSE06 supercell at one k-point, with the atoms relaxed from where r²SCAN left them after a search in PBEsol, and corrected for its size, with r²SCAN's changes of energy in a larger supercell of 200 atoms", "program": "Our DFT code, after the semilocal runs in VASP 6.6.1, with our own scripts for the search, the relaxations and the size correction", "known_error": "As it's run here, 19 levels of single donors were 0.10 eV from measured ones on average, or 32% of their mean depth. It gave no value for 1 more, which may be the harder ones. The tests of the method as it's run here weren't blind: the calculation, and our rules for which values count, were refined after results on those cases had been seen, though nothing was fitted to them. With an earlier build of VASP, no larger supercell and the atoms held, a blind test missed our pass mark on 20 donors, whose depths were 0.13 eV from measured ones on average (59% of the mean depth)."}, "values": {"host_band_gap_eV": 5.48, "stable_charges": [1, -1, -2, -3], "transition_levels": [{"charges": "+1/-1", "above_valence_band_eV": 3.28, "below_conduction_band_eV": 2.2}, {"charges": "-1/-2", "above_valence_band_eV": 4.48, "below_conduction_band_eV": 1.0}, {"charges": "-2/-3", "above_valence_band_eV": 5.35, "below_conduction_band_eV": 0.13}]}}, "DD-RSH-CAM": {"method": {"name": "DD-RSH-CAM supercell at one k-point, with the atoms relaxed from where r²SCAN left them after a search in PBEsol, and corrected for its size, with r²SCAN's changes of energy in a larger supercell of 200 atoms", "program": "Our DFT code, after the semilocal runs in VASP 6.6.1, with our own scripts for the search, the relaxations and the size correction", "known_error": "As it's run here, 20 levels of single donors were 0.15 eV from measured ones on average, or 50% of their mean depth, and mostly too deep. The tests of the method as it's run here weren't blind: the calculation, and our rules for which values count, were refined after results on those cases had been seen, though nothing was fitted to them. With an earlier build of VASP, no larger supercell and the atoms held, a blind test missed our pass mark on 17 donors, whose depths were 0.19 eV from measured ones on average (79% of the mean depth)."}, "values": {"host_band_gap_eV": 6.42, "stable_charges": [1, -1, -2, -3], "transition_levels": [{"charges": "+1/-1", "above_valence_band_eV": 4.09, "below_conduction_band_eV": 2.33}, {"charges": "-1/-2", "above_valence_band_eV": 5.31, "below_conduction_band_eV": 1.1}, {"charges": "-2/-3", "above_valence_band_eV": 6.19, "below_conduction_band_eV": 0.23}]}}}, "formation_energy_from_the_elements_in_mid_gap": {"about": "The guest comes from its element at 0 K, and any atom that it replaces returns to its own, so no compound limits their chemical potentials. The Fermi level is in the middle of HSE06's gap, and each method has its own lowest charge there. The elements have r²SCAN's structures and magnetic orders in each method, but for weak moments and moves worth under 0.05 eV, and any change that r²SCAN found in a larger supercell is added in each. Unless it's noted otherwise, the r²SCAN and rev-vdW-DF2 values are VASP's, shifted by our DFT code's difference from it on single points in r²SCAN. The HSE06 value comes from the same code and supercells as its levels, with no dispersion forces. The rev-vdW-DF2 value comes from single points in VASP on r²SCAN's structures and spins, at each charge within 0.5 eV of the lowest in r²SCAN. HSE06's and rev-vdW-DF2's formation energies haven't been checked against measurements. HSE06's value rests on elemental La, and a hybrid is poorly suited to a metal with partly filled d bands. The shift of VASP's values is 0.33 eV downwards.", "r²SCAN": {"program": "VASP, shifted towards our DFT code", "charge": 1, "energy_eV": 10.92}, "HSE06": {"program": "our DFT code", "charge": 1, "energy_eV": 10.35, "by_charge_with_fermi_level_at_valence_band_top_eV": {"+1": 7.61, "−1": 14.16, "−2": 18.64, "−3": 23.99}}, "rev-vdW-DF2": {"program": "VASP, shifted towards our DFT code", "charge": 1, "energy_eV": 10.66}, "agreement": {"on_the_sign": "they agree", "spread_eV": 0.57, "spread_as_percent_of_the_mean_size": 5}}, "explaining_quantities": {"about": "These are for the first supercell, and the charges that came out stable, except those whose energy is only an estimate. Each functional relaxes from the last one's structure, and stops once it's predicted to gain under 8 meV more (16 in r²SCAN, after its first step), so distances may be a few hundredths of an Å off its own minimum, or still the last one's. One k-point can split bonds that should be equal, by as much as 6% for a soft centre in a narrow gap, and so a splitting of that size doesn't show a real distortion. A guest's move off its site may be false too. Orbitals are Kohn–Sham ones at the supercell's one k-point, which misses the band edges, and count from that functional's own valence-band top with no correction for the cell's charge, so they aren't transition levels. The nearest atoms needn't all be bonded.", "host_band_edges_on_r²SCAN's_structure_with_the_mean_potentials_aligned": {"r²SCAN": {"valence_band_top_eV": 0.0, "conduction_band_bottom_eV": 4.39}, "HSE06": {"valence_band_top_eV": -0.78, "conduction_band_bottom_eV": 4.54}}, "host_static_permittivity_in_r²SCAN_principal_values": [26.1, 26.1, 29.2], "r²SCAN": {"moments_and_shares": "within VASP's atomic spheres", "nearest_atoms_of_the_replaced_atom_Å": {"O": [2.52, 2.52, 2.52, 2.68, 2.68, 2.68, 2.68, 2.68, 2.68, 2.84]}, "by_charge": {"+1": {"nearest_atoms_Å": {"O": [1.28, 1.28, 1.31, 2.92, 2.93, 2.97, 3.03, 3.03], "Al": [2.53, 2.53, 3.24], "La": [2.71]}, "guest_off_its_site_Å": 1.58, "largest_move_of_a_host_atom_Å": 0.77, "the_cell's_moment_μB": 0, "highest_filled_orbital": {"eV": -0.03, "percent_on_the_guest": 0}, "lowest_empty_orbital": {"eV": 3.82, "percent_on_the_guest": 39}}, "-1": {"nearest_atoms_Å": {"O": [1.38, 1.38, 2.61, 2.68, 2.76, 3.03, 3.13, 3.2], "Al": [2.47, 2.89, 2.97], "La": [3.01]}, "guest_off_its_site_Å": 1.09, "largest_move_of_a_host_atom_Å": 0.45, "the_cell's_moment_μB": 0, "highest_filled_orbital": {"eV": 0.78, "percent_on_the_guest": 48}, "lowest_empty_orbital": {"eV": 3.92, "percent_on_the_guest": 54}}, "-2": {"nearest_atoms_Å": {"O": [1.51, 1.54, 2.66, 2.68, 2.73, 3.07, 3.08], "Al": [2.47, 2.86, 3.26], "La": [2.74]}, "guest_off_its_site_Å": 1.13, "largest_move_of_a_host_atom_Å": 0.35, "the_cell's_moment_μB": 1, "moment_on_the_guest_μB": 0.42, "highest_filled_orbital": {"eV": 2.76, "percent_on_the_guest": 55}, "lowest_empty_orbital": {"eV": 4.75, "percent_on_the_guest": 8}}, "-3": {"nearest_atoms_Å": {"O": [1.63, 1.72, 2.54, 2.56, 2.86, 3.1, 3.13], "La": [2.44], "Al": [2.47, 2.79, 2.82, 3.12]}, "guest_off_its_site_Å": 1.28, "largest_move_of_a_host_atom_Å": 0.35, "the_cell's_moment_μB": 0, "highest_filled_orbital": {"eV": 3.58, "percent_on_the_guest": 49}, "lowest_empty_orbital": {"eV": 4.89, "percent_on_the_guest": 2}}}}, "HSE06": {"moments_and_shares": "Hirshfeld's and Voronoi's, in our DFT code", "nearest_atoms_of_the_replaced_atom_Å": {"O": [2.49, 2.49, 2.51, 2.68, 2.68, 2.68, 2.69, 2.69, 2.69, 2.86, 2.87, 2.88]}, "by_charge": {"+1": {"nearest_atoms_Å": {"O": [1.27, 1.27, 1.31, 2.92, 2.93, 3.01, 3.02, 3.02], "Al": [2.52, 2.52, 3.27], "La": [2.72]}, "guest_off_its_site_Å": 1.6, "largest_move_of_a_host_atom_Å": 0.76, "the_cell's_moment_μB": 0, "highest_filled_orbital": {"eV": -0.05, "percent_on_the_guest": 0}, "lowest_empty_orbital": {"eV": 5.36, "percent_on_the_guest": 38}}, "-1": {"nearest_atoms_Å": {"O": [1.34, 1.38, 2.63, 2.68, 2.78, 3.05, 3.14, 3.2], "Al": [2.46, 2.89, 2.97], "La": [3.01]}, "guest_off_its_site_Å": 1.1, "largest_move_of_a_host_atom_Å": 0.46, "the_cell's_moment_μB": 0, "highest_filled_orbital": {"eV": 0.97, "percent_on_the_guest": 57}, "lowest_empty_orbital": {"eV": 5.39, "percent_on_the_guest": 52}}, "-2": {"nearest_atoms_Å": {"O": [1.51, 1.52, 2.67, 2.68, 2.76, 3.08, 3.09], "Al": [2.45, 2.86, 3.27], "La": [2.71]}, "guest_off_its_site_Å": 1.15, "largest_move_of_a_host_atom_Å": 0.35, "the_cell's_moment_μB": 1, "moment_on_the_guest_μB": 0.58, "highest_filled_orbital": {"eV": 3.06, "percent_on_the_guest": 59}, "lowest_empty_orbital": {"eV": 5.85, "percent_on_the_guest": 12}}, "-3": {"nearest_atoms_Å": {"O": [1.6, 1.74, 2.55, 2.56, 2.88, 3.12, 3.13], "La": [2.41], "Al": [2.47, 2.79, 2.82, 3.12]}, "guest_off_its_site_Å": 1.28, "largest_move_of_a_host_atom_Å": 0.37, "the_cell's_moment_μB": 0, "highest_filled_orbital": {"eV": 3.91, "percent_on_the_guest": 59}, "lowest_empty_orbital": {"eV": 6.05, "percent_on_the_guest": 2}}}}, "DD-RSH-CAM": {"moments_and_shares": "Hirshfeld's and Voronoi's, in our DFT code", "nearest_atoms_of_the_replaced_atom_Å": {"O": [2.5, 2.51, 2.51, 2.68, 2.68, 2.68, 2.69, 2.69, 2.69, 2.86, 2.86, 2.87]}, "by_charge": {"+1": {"nearest_atoms_Å": {"O": [1.26, 1.26, 1.29, 2.92, 2.92, 3.0, 3.01, 3.03], "Al": [2.51, 2.51, 3.3], "La": [2.71]}, "guest_off_its_site_Å": 1.63, "largest_move_of_a_host_atom_Å": 0.77, "the_cell's_moment_μB": 0, "highest_filled_orbital": {"eV": -0.06, "percent_on_the_guest": 0}, "lowest_empty_orbital": {"eV": 6.78, "percent_on_the_guest": 33}}, "-1": {"nearest_atoms_Å": {"O": [1.33, 1.35, 2.6, 2.7, 3.06, 3.14, 3.21], "Al": [2.44, 2.9, 2.98], "La": [3.0]}, "guest_off_its_site_Å": 1.12, "largest_move_of_a_host_atom_Å": 0.46, "the_cell's_moment_μB": 0, "highest_filled_orbital": {"eV": 1.23, "percent_on_the_guest": 60}, "lowest_empty_orbital": {"eV": 6.73, "percent_on_the_guest": 36}}, "-2": {"nearest_atoms_Å": {"O": [1.5, 1.5, 2.68, 2.69, 2.74, 3.09, 3.1], "Al": [2.44, 2.86, 2.86, 3.28], "La": [2.71]}, "guest_off_its_site_Å": 1.17, "largest_move_of_a_host_atom_Å": 0.35, "the_cell's_moment_μB": 1, "moment_on_the_guest_μB": 0.59, "highest_filled_orbital": {"eV": 3.33, "percent_on_the_guest": 60}, "lowest_empty_orbital": {"eV": 6.92, "percent_on_the_guest": 7}}, "-3": {"nearest_atoms_Å": {"O": [1.6, 1.74, 2.55, 2.57, 2.87, 3.12, 3.14], "La": [2.41], "Al": [2.46, 2.79, 2.82, 3.13]}, "guest_off_its_site_Å": 1.3, "largest_move_of_a_host_atom_Å": 0.36, "the_cell's_moment_μB": 0, "highest_filled_orbital": {"eV": 4.2, "percent_on_the_guest": 60}, "lowest_empty_orbital": {"eV": 7.1, "percent_on_the_guest": 2}}}}}, "structure": {"host": {"relaxed_in": "r²SCAN", "relaxed_by": "our DFT code", "cell": {"a": 5.369, "c": 13.111}, "sites": [["La", "6a", 0, 0, 0.25], ["Al", "6b", 0, 0, 0], ["O", "18e", 0.47, 0, 0.25]], "starting_structure": "a measured one from the Crystallography Open Database"}, "defect_in_r²SCAN": {"supercell_vectors_Å": [[-5.369, 3.1, 8.74], [-5.369, -3.1, -8.74], [0.0, -6.199, 8.74]], "the_16_nearest_atoms_from_the_guest_by_charge_Å": {"+1": [["O", 0.32, -0.67, -1.05], ["O", 0.31, 1.21, 0.29], ["O", -1.0, -0.5, 0.69], ["Al", -1.28, 1.26, 1.78], ["Al", -1.29, -2.1, -0.58], ["La", -1.38, 1.36, -1.9], ["O", 0.03, 0.55, 2.87], ["O", 0.04, -2.9, 0.43], ["O", 1.73, 1.41, -1.97], ["O", -2.39, 1.83, 0.39], ["O", -2.4, -0.98, -1.58], ["Al", 1.6, -0.25, -2.8], ["Al", 1.61, 2.75, -0.7], ["O", 1.4, -1.87, 2.64], ["O", 2.92, -1.06, -1.78], ["O", 2.93, 2.05, 0.4]], "-1": [["O", -0.59, 1.12, -0.53], ["O", -0.63, -0.11, 1.23], ["Al", -2.26, 0.83, 0.53], ["O", -2.44, -0.76, -0.54], ["O", 1.99, 0.19, 1.78], ["O", 2.05, 1.76, -0.58], ["Al", 0.66, -0.78, 2.7], ["Al", 0.66, 2.35, -1.69], ["La", 0.67, 2.42, 1.67], ["O", 0.8, -2.36, 1.74], ["O", 0.77, 0.92, -2.89], ["O", -0.84, -3.05, -0.48], ["O", -0.87, -1.38, -2.77], ["O", -1.84, 2.34, 1.57], ["Al", 3.23, 0.8, 0.51], ["O", 3.29, -0.76, -0.52]], "-2": [["O", -0.76, -0.15, 1.3], ["O", -0.79, 1.18, -0.59], ["Al", -2.31, 0.71, 0.5], ["O", 1.95, 1.71, -0.56], ["O", 1.97, 0.02, 1.81], ["O", -2.53, -0.85, -0.6], ["La", 0.56, 2.19, 1.55], ["Al", 0.54, -0.87, 2.67], ["Al", 0.54, 2.23, -1.7], ["O", 0.68, 0.8, -2.88], ["O", 0.68, -2.47, 1.71], ["Al", 3.15, 0.68, 0.49], ["O", -0.93, -1.53, -2.78], ["O", 3.17, -0.84, -0.59], ["O", -0.96, -3.17, -0.49], ["O", -1.97, 2.24, 1.58]], "-3": [["O", -1.23, 0.98, -0.43], ["O", 1.31, 1.03, -0.45], ["La", 0.02, 1.71, 1.74], ["Al", 0.02, 1.93, -1.55], ["O", -1.48, -0.41, 2.03], ["O", 1.51, -0.39, 2.03], ["Al", -2.68, 0.28, 0.73], ["Al", 2.7, 0.28, 0.73], ["O", 0.02, 0.51, -2.82], ["O", -2.79, -1.31, -0.24], ["Al", 0.02, -1.24, 2.86], ["O", 2.83, -1.31, -0.24], ["O", 0.01, -2.76, 1.79], ["O", 0.01, 3.35, -0.27], ["O", -1.4, -1.92, -2.6], ["O", 1.41, -1.94, -2.59]]}}}, "notes": {"on all the methods": ["Charges from +1 to −3 were calculated, in a supercell of 80 atoms whose images lie 10.7 Å apart. There, at one mean-value k-point, away from Γ, VASP relaxed 94 defect structures with PBEsol, and then, with r²SCAN, the best at each charge that the defect held. A relaxation stops, often at its first step in the second functional, once it is predicted to gain under 4 meV more in the first or 8 meV in the second (16 after its first step), and that gain is counted. One that runs out of steps may have up to 50 meV left. The size correction (after Kumagai and Oba) uses a static permittivity of 26 to 29 by axis. Of the structures in PBEsol, 60 began from random distortions, at charges of +1, 0, −1, −2 and −3, and one of these came to no usable end. Where PBEsol left other forms near the best there, the lowest few were relaxed in r²SCAN too. Last, nine in PBEsol began from the best structure of a nearby charge. That stage found no clearly lower state that is counted. Since the first supercell's size can decide between close structures, seven more of them, at charges of +1, −1, −2 and −3, were relaxed in r²SCAN in a larger one too. No clearly lower state came of that.", "At a charge of −1 at least one starting structure didn't settle, or moved atoms too far out for this cell, and is left out. Much of the conduction-band bottom lies on La, whose 4f levels r²SCAN misplaces, so the defect's levels are less sure than usual. That near the conduction-band bottom, and at so high a charge, (−2/−3) may not lie in the gap at all, given the error of the correction for the cell's size.", "Only the nearest neighbours are listed, so longer bonds may be left out.", "Every value leaves out spin–orbit coupling, which in r²SCAN hardly changes the host's gap.", "The host was relaxed with its symmetry kept. On a coarser k-mesh that both codes took, VASP's gap with the supercell's PAW files differs from our DFT code's in HSE06 by +0.005 eV (+0.1%), and in DD-RSH-CAM by +0.012 eV (+0.2%).", "DD-RSH-CAM's share of exact exchange comes from the electronic permittivity in r²SCAN, and wasn't made self-consistent. Fitted to the screening in the random-phase approximation on r²SCAN's bands, its inverse range is 1.53 Å⁻¹.", "The search can still miss a lower structure. In 91 settled defects of a random sample, twelve further random starting structures at each charge that they held lowered the least energy at some Fermi level by over 0.1 eV in 11, in r²SCAN's first supercell. The median of those falls was 0.4 eV (17% of the gap), and the largest 1.9 eV. Counting unstable charges too, 27 of 424 states fell by over 0.1 eV. This record's values include no such further random structures.", "To scale any error here, 0.1 eV is 1.9% of this crystal's gap in HSE06. The tests and other runs of ours that the methods' notes cite mostly used earlier builds of the programs."], "on r²SCAN": ["Aligned by the mean electrostatic potential, HSE06's valence-band top lies 0.78 eV below r²SCAN's, and its conduction-band bottom 0.14 eV above r²SCAN's, whose gap is 4.39 eV with the supercell's settings. Unless it is said below, a deep level stays put while those edges move, so its depth changes by that edge's shift.", "With r²SCAN, VASP also relaxed the states that are stable or nearly so in a larger supercell, of 200 atoms whose images lie 14.2 Å apart, and corrected them likewise. That changed their energies by +0.25 eV at +1, +0.17 eV at 0, −0.07 eV at −1, −0.07 eV at −2 and −0.06 eV at −3. The results include those changes, while the structures and the relaxation that follows a capture are the first cell's. Any other charge takes the change of the nearest one that was repeated. Counting from the valence-band top, the first cell alone gave (+1/−1) at 3.17 eV; (−1/−2) at 4.23 eV; (−2/−3) at 5.22 eV. A still larger cell might move (+1/−1) and the formation energy by up to as much again, either way.", "The level (+1/−1) takes more than one electron at once (negative U), and there the charge 0 lies 0.19 eV higher.", "At a charge of −1 the defect can capture a hole from the valence-band top, which frees 2.82 eV. The atoms then move, by 9.6 amu^½ Å in mass-weighted distance. Any error in HSE06's gap passes into these energies. This capture is at the level (0/−1), 2.82 eV above the valence-band top and 2.50 eV below the conduction-band bottom. That isn't among the levels above, since the state at a charge of 0 misses being stable by 0.19 eV where it comes nearest. With the atoms held, the captured hole's level lies near its band as the supercell's own run has that, which needn't be at the edge from which these energies count. So it may be mixed with that band's states, which would weaken the forces, and the relaxation energy, the phonons' energy, the Huang–Rhys factor, the barrier and any emission aren't settled. The hole is taken from its band's edge, though by this method it first traps itself in this crystal, by 0.36 eV, which would lower the zero-phonon line by as much. In our tests of an earlier version of this method in GaN, emission peaks were 0.15 to 0.9 eV too low, or 4 to 26% of its gap.", "O₂ is taken as no richer than at 1000 K and 1 bar, and all else is at 0 K.", "The size correction reaches 1.8 eV in the first supercell, so the energy at a charge of −3 is less sure. The level (−2/−3) lies inside r²SCAN's own conduction band, and would leave the gap if it moved with that edge to HSE06's. HSE06 often makes so wide a gap too narrow, by a few tenths of an eV or, in the widest, by over 2 eV, so levels may lie further from one edge or both than is given, and one just inside the true gap may be missed. The edges' error also passes into the formation energies of charged states, and of those with a shallow or localised carrier.", "The chemical potentials rest on energies at 0 K in r²SCAN, by our DFT code, of the elements, the host and any competing phases, each relaxed within its symmetry and searched for lower magnetic states in small cells. Those phases were picked from lists of known and predicted crystals by earlier calculations and learned potentials' estimates, so one may have been missed. Unmeasured cells that seem to be only the host with a little of the guest weren't counted.", "The potentials depend on a compound of which our lists have no measured structure. If it isn't really so stable, the defect would usually cost less."], "on HSE06": ["Our DFT code then relaxed the perfect cell and five of the defect's structures in HSE06, on the same lattice. The perfect cell's atoms moved by up to 0.03 Å, which gained 0.03 eV, and the defect's structures were given the same moves beforehand. The valence-band top and the gap of 5.48 eV are HSE06's by our DFT code for the crystal's own cell, whose atoms were relaxed likewise, but on a k-mesh and with its symmetry kept. That widened the gap by 0.16 eV.", "At each structure's end our DFT code searched for a lower electronic state, with the net spin free. The atoms were held in that search, so it can miss a state that is lower only once they have moved. For the states that count it found none more than 0.03 eV lower.", "With r²SCAN, VASP also relaxed the states that are stable or nearly so in a larger supercell, of 200 atoms whose images lie 14.2 Å apart, and corrected them likewise. That changed their energies by +0.25 eV at +1, +0.17 eV at 0, −0.07 eV at −1, −0.07 eV at −2 and −0.06 eV at −3. HSE06 wasn't run in that cell, and its energies at those charges are given the same changes. A still larger cell might move a level by up to as much again, either way. Any other charge takes the change of the nearest one that was repeated.", "As the Fermi level rises through the gap, the defect's charge goes from +1 to −1, then −2, then −3. (+1/−1) lies 3.28 eV above the valence-band top and 2.20 eV below the conduction-band bottom. It takes more than one electron at once (negative U), and there the charge 0 lies 0.26 eV higher. (−1/−2) lies 4.48 eV above the valence-band top and 1.00 eV below the conduction-band bottom. (−2/−3) lies 5.35 eV above the valence-band top and 0.13 eV below the conduction-band bottom.", "Counting from the valence-band top, the study from r²SCAN's energies, in HSE06's gap of 5.32 eV on r²SCAN's structure, has (+1/−1) at 3.01 eV; (−1/−2) at 4.23 eV; (−2/−3) at 5.22 eV.", "At a charge of +1, it has 3 O at 1.27 to 1.31 Å, where La had 12 O at 2.50 to 2.87 Å (of which 9 O are now 2.92 to 4.34 Å away), and lies 1.6 Å off the site, and 2 O atoms have moved 0.7 to 0.8 Å towards the defect's site. At a charge of −1, it has 5 O at 1.34 to 2.78 Å, where La had 12 O at 2.50 to 2.87 Å (of which 7 O are now 3.05 to 3.85 Å away), and lies 1.1 Å off the site. At a charge of −2, with one unpaired electron and 58% of the atoms' spin on one C, it has 5 O at 1.51 to 2.76 Å, where La had 12 O at 2.50 to 2.87 Å (of which 7 O are now 3.08 to 3.89 Å away), and lies 1.2 Å off the site. At a charge of −3, it has 5 O at 1.60 to 2.88 Å, where La had 12 O at 2.50 to 2.87 Å (of which 7 O are now 3.12 to 4.03 Å away), and lies 1.3 Å off the site.", "The defect's own relaxation in HSE06 gained 0.06 eV at +1, 0.03 eV at 0, 0.03 eV at −1, 0.02 eV at −2 and 0.03 eV at −3.", "The following capture's numbers are only for information, and aren't settled, since one of its two states isn't counted as stable. At a charge of −1 the defect can capture a hole from the valence-band top, which frees 3.02 eV. The atoms then move, by 9.7 amu^½ Å in mass-weighted distance, and give 2.80 eV to phonons, so the emission peaks at 0.22 eV. Of that relaxation, 0.42 eV is the correction for the cell's size, mostly for the ions' polarisation beyond it. The motion and its forces are only those within the cell. By the forces that set off that motion, the phonons' mean energy is 70 meV, and so the Huang–Rhys factor is 40. That makes the band 1.04 eV wide at half its height in the cold, and 1.11 eV at 300 K. The two states' parabolas cross 0.00 eV up, which is the classical barrier to capture without light. Any error in HSE06's gap passes into these energies. This capture is at the level (0/−1), 3.02 eV above the valence-band top and 2.46 eV below the conduction-band bottom. That isn't among the levels above, since the state at a charge of 0 misses being stable by 0.26 eV where it comes nearest.", "HSE06 often makes so wide a gap too narrow, by a few tenths of an eV or, in the widest, by over 2 eV, so levels may lie further from one edge or both than is given, and one just inside the true gap may be missed."], "on DD-RSH-CAM": ["Our DFT code then relaxed the perfect cell and five of the defect's structures in DD-RSH-CAM, on the same lattice. The perfect cell's atoms moved by up to 0.02 Å, which gained 0.02 eV, and the defect's structures were given the same moves beforehand. The valence-band top and the gap of 6.42 eV are DD-RSH-CAM's by our DFT code for the crystal's own cell, whose atoms were relaxed likewise, but on a k-mesh and with its symmetry kept. That widened the gap by 0.10 eV. DD-RSH-CAM's share of exact exchange falls from 100% at short range to 23% at long range, which is the inverse of the crystal's electronic permittivity, and is half way between at 0.3 Å.", "At each structure's end our DFT code searched for a lower electronic state, with the net spin free. The atoms were held in that search, so it can miss a state that is lower only once they have moved. For the states that count it found none more than 0.03 eV lower.", "With r²SCAN, VASP also relaxed the states that are stable or nearly so in a larger supercell, of 200 atoms whose images lie 14.2 Å apart, and corrected them likewise. That changed their energies by +0.25 eV at +1, +0.17 eV at 0, −0.07 eV at −1, −0.07 eV at −2 and −0.06 eV at −3. DD-RSH-CAM wasn't run in that cell, and its energies at those charges are given the same changes. A still larger cell might move a level by up to as much again, either way. Any other charge takes the change of the nearest one that was repeated.", "As the Fermi level rises through the gap, the defect's charge goes from +1 to −1, then −2, then −3. (+1/−1) lies 4.09 eV above the valence-band top and 2.33 eV below the conduction-band bottom. It takes more than one electron at once (negative U), and there the charge 0 lies 0.29 eV higher. (−1/−2) lies 5.31 eV above the valence-band top and 1.10 eV below the conduction-band bottom. (−2/−3) lies 6.19 eV above the valence-band top and 0.23 eV below the conduction-band bottom.", "Counting from the valence-band top, the study from r²SCAN's energies, in HSE06's gap of 5.3 eV, has (+1/−1) at 3.01 eV; (−1/−2) at 4.23 eV; (−2/−3) at 5.22 eV. That puts (+1/−1) 2.31 eV, (−1/−2) 1.09 eV and (−2/−3) 0.09 eV below HSE06's conduction-band bottom.", "At a charge of +1, it has 3 O at 1.26 to 1.29 Å, where La had 12 O at 2.51 to 2.86 Å (of which 9 O are now 2.92 to 4.38 Å away), and lies 1.6 Å off the site, and 2 O atoms have moved 0.7 to 0.8 Å towards the defect's site. At a charge of −1, it has 5 O at 1.33 to 2.80 Å, where La had 12 O at 2.51 to 2.86 Å (of which 7 O are now 3.06 to 3.88 Å away), and lies 1.1 Å off the site. At a charge of −2, with one unpaired electron and 59% of the atoms' spin on one C, it has 5 O at 1.50 to 2.74 Å, where La had 12 O at 2.51 to 2.86 Å (of which 7 O are now 3.09 to 3.92 Å away), and lies 1.2 Å off the site. At a charge of −3, it has 5 O at 1.60 to 2.87 Å, where La had 12 O at 2.51 to 2.86 Å (of which 7 O are now 3.12 to 4.05 Å away), and lies 1.3 Å off the site.", "The defect's own relaxation in DD-RSH-CAM gained 0.10 eV at +1, 0.07 eV at 0, 0.06 eV at −1, 0.03 eV at −2 and 0.03 eV at −3.", "The following capture's numbers are only for information, and aren't settled, since one of its two states isn't counted as stable. At a charge of −1 the defect can capture a hole from the valence-band top, which frees 3.80 eV. Of that relaxation, 0.43 eV is the correction for the cell's size, mostly for the ions' polarisation beyond it. The motion and its forces are only those within the cell. By the forces that set off that motion, the phonons' mean energy is 77 meV, and so the Huang–Rhys factor is 37. That makes the band 1.10 eV wide at half its height in the cold, and 1.16 eV at 300 K. The two states' parabolas cross 0.08 eV up, which is the classical barrier to capture without light. Any error in DD-RSH-CAM's gap passes into these energies. This capture is at the level (0/−1), 3.80 eV above the valence-band top and 2.62 eV below the conduction-band bottom. That isn't among the levels above, since the state at a charge of 0 misses being stable by 0.29 eV where it comes nearest.", "In our tests on oxides of Zn, Cd or main-group metals, DD-RSH-CAM's gap was usually wider than the measured one, in nine of them by 0.7 eV on average. So this gap may be too wide, and levels may lie nearer one edge or both than is given."]}, "run_times": ["HSE06 single point, with a search for lower states, in our DFT code, 2 runs (80 atoms): 320 to 454 s each on 8 vCPUs (AMD EPYC).", "HSE06 relaxation, with a search for lower states, in our DFT code, 6 runs (80 atoms): 581 to 2,639 s each on 8 vCPUs (Intel Xeon).", "HSE06 band edges of the host in our DFT code (10 atoms): 9 s on 16 vCPUs (AMD EPYC).", "HSE06 relaxation of the host's own cell in our DFT code (10 atoms): 35 s on 8 vCPUs (Intel Xeon).", "HSE06 band edges of the host in our DFT code (10 atoms): 36 s on 8 vCPUs (Intel Xeon).", "DD-RSH-CAM single point, with a search for lower states, in our DFT code, 2 runs (80 atoms): 843 to 887 s each on 8 vCPUs (Intel Xeon).", "DD-RSH-CAM relaxation, with a search for lower states, in our DFT code, 6 runs (80 atoms): 844 to 3,027 s each on 8 vCPUs (AMD EPYC, Intel Xeon).", "DD-RSH-CAM band edges of the host in our DFT code (10 atoms): 19 s on 16 vCPUs (AMD EPYC).", "DD-RSH-CAM relaxation of the host's own cell in our DFT code (10 atoms): 54 s on 8 vCPUs (Intel Xeon).", "DD-RSH-CAM band edges of the host in our DFT code (10 atoms): 38 s on 8 vCPUs (AMD EPYC).", "HSE06 single point of a reference in our DFT code, 2 runs (4 atoms): 24 to 67 s each on 8 vCPUs (AMD EPYC).", "r²SCAN single point, with a search for lower states, in our DFT code, 5 runs (80 atoms): 48 to 240 s each on 8 vCPUs (AMD EPYC, Intel Xeon).", "r²SCAN single point of a reference in our DFT code, 2 runs (4 atoms): 4 to 5 s each on 8 vCPUs (AMD EPYC).", "G₀W₀ of the host in our DFT code (10 atoms): 23 s on 16 vCPUs (Intel Xeon).", "G₀W₀ of a doped supercell in our DFT code, 3 runs (80 atoms): 68 to 253 s each on 16 vCPUs (AMD EPYC, Intel Xeon)."]}